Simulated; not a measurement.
{"formula": "Ru2O5", "space_group": "C2/m", "property": "electric field gradients and quadrupole couplings", "method": {"name": "r²SCAN", "program": "dft", "known_error": "In our tests on 74 crystals, none a known magnet or with a U, 83 quadrupole couplings lay typically 10% from the measured ones, but small ones can be far off, and in four salts with nearly degenerate d orbitals Fe's Mössbauer splittings were mostly 1.6 to 3 times too large."}, "notes": ["The gradients are for atoms at rest. Vzz is the tensor's principal value of largest size. A coupling is the size of eQVzz/h, for the isotope's tabulated quadrupole moment Q (Stone, IAEA, INDC(NDS)-0833, 2021). A site's number counts its element's sites in the structure's order.", "The gradients are those of the magnetic state, whose order, uneven filling of the orbitals or slight distortion can give a site a gradient or an asymmetry that the structure's symmetry forbids. Where it makes a site's atoms differ, the largest is given. An NQR line leaves out the hyperfine field of that order, which would split it.", "The remaining notes are on the crystal's structure and ground state.", "r²SCAN can choose the wrong magnetic order, or give one to a crystal that really has none."], "caution": "Some of these results are doubtful; see the notes after them.", "values": {"sites": {"Ru": {"Vzz_1e21_V_per_m2": 7.96, "asymmetry": 0.9, "isotope": "101Ru", "quadrupole_coupling_size_MHz": 88.6, "highest_NQR_line_MHz": 23.8}, "O1": {"Vzz_1e21_V_per_m2": 4.57, "asymmetry": 0.08, "Vzz_axis": "towards a neighbouring Ru", "isotope": "17O", "quadrupole_coupling_size_MHz": 2.83, "highest_NQR_line_MHz": 0.848}, "O2": {"Vzz_1e21_V_per_m2": -3.0, "asymmetry": 0.95, "Vzz_axis": "at 68° to its shortest bond (to Ru)", "isotope": "17O", "quadrupole_coupling_size_MHz": 1.86, "highest_NQR_line_MHz": 0.496}, "O3": {"Vzz_1e21_V_per_m2": -10.6, "asymmetry": 0.73, "Vzz_axis": "at 88° to its shortest bond (to Ru)", "isotope": "17O", "quadrupole_coupling_size_MHz": 6.56, "highest_NQR_line_MHz": 1.81}}}, "structure": {"cell": {"a": 9.386, "b": 3.858, "c": 6.118, "beta": 128.14}, "sites": [["Ru", "4i", 0.087, 0, 0.8009], ["O", "2a", 0, 0, 0], ["O", "4i", 0.141, 0, 0.5435], ["O", "4i", 0.3558, 0, 0.1358]], "relaxed_in": "r²SCAN", "starting_structure": "a calculated one from the Open Quantum Materials Database"}, "ground_state": {"method": "r²SCAN", "program": "dft", "energy_above_hull_meV_per_atom": 91, "magnetic_order": "antiferromagnetic"}, "notes_on_the_results": {"notes": ["By Löwdin's projections, O1's p orbital along the axis of Vzz holds 1.51 electrons, and the two across it 1.61 each on average; O2's p orbital along the axis of Vzz holds 1.61 electrons, and the two across it 1.53 each on average; O3's p orbital along the axis of Vzz holds 1.78 electrons, and the two across it 1.56 each on average. These counts move charge from anions to cations, so they compare only between sites with like neighbours, and to about 0.03 electron. In our tests such counts followed large changes of a gradient, but not always those of about 10%.", "Where the asymmetry is near 1, Vzz's sign and axis say little.", "The remaining notes are on the crystal's structure and ground state.", "The crystal's relaxation began in space group P-1 with 7 atoms in the primitive cell, and ended within 0.03 Å of the higher symmetry of space group C2/m.", "The crystal lies 91 meV per atom above another structure of this formula, one from Alexandria in space group C2/c.", "Without a U, the gap in r²SCAN of a compound with moments on an open d shell can be several times too narrow.", "The ground state leaves out spin–orbit coupling, which is strong on Ru, and can change or remove the moments, and with them the order and any gap."]}, "run_times": {"this_property": ["r²SCAN single point with electric field gradients (7 atoms, 480 k-points, spin-polarised): 1.8 min on 4 vCPUs (AMD EPYC).", "r²SCAN single point (7 atoms, 480 k-points, spin-polarised): 89 s on 4 vCPUs (AMD EPYC).", "Together these used 13 vCPU-minutes."]}}